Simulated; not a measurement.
{"formula": "ZnSe", "space_group": "F-43m", "property": "a dopant's or impurity's charge states, levels and formation energy", "of": {"defect": "C on Zn's site"}, "series": ["Guests on Zn's site in ZnSe (F-43m)", "C on Zn's site in different crystals"], "results": {"r²SCAN": {"method": {"name": "r²SCAN supercell at one k-point, searched from several starting structures in PBEsol, corrected for its size, and set against HSE06's band edges, with the energies of the states that are stable or nearly so from a larger supercell of 128 atoms", "program": "VASP 6.6.1 for the supercells and the alignment of the band edges, and our DFT code for the host's permittivities, gap in HSE06 and competing phases, with our own scripts for the search, the relaxations and the size correction", "known_error": "As it's run here, against 16 measured levels of s and p elements on a site (12 in Si or Ge), this method was 0.09 eV off on average, or 7% of the gap (34% at worst), where guessing mid-gap is 31% off. That passed our mark. It gave no value for 2 more. The tests of the method as it's run here weren't blind: the calculation, and our rules for which values count, were refined after results on those cases had been seen, though nothing was fitted to them. Formation energies were checked only for 8 interstitial 3d metals in Si, and were 0.43 eV (16%) from measured ones on average, and mostly too low.", "formation_energies": "They are VASP's, all raised by 0.04 eV, which is our DFT code's difference from it on single points at a charge of 0, each with its own elements. That is because VASP's PAW files here are lighter."}, "values": {"host_band_gap_in_HSE06_eV": 2.42, "stable_charges": [2, 1, 0, -1, -2], "transition_levels": [{"charges": "+2/+1", "above_valence_band_eV": 0.64, "below_conduction_band_eV": 1.78}, {"charges": "+1/0", "above_valence_band_eV": 1.19, "below_conduction_band_eV": 1.23}, {"charges": "0/-1", "above_valence_band_eV": 1.23, "below_conduction_band_eV": 1.19}, {"charges": "-1/-2", "above_valence_band_eV": 2.24, "below_conduction_band_eV": 0.18}], "formation_energy_with_fermi_level_at_valence_band_top_eV": {"+2": 3.2, "+1": 3.85, "0": 5.04, "-1": 6.27, "-2": 8.51, "-3": 11.65}, "formation_energy_with_fermi_level_in_mid_gap_eV": 5.04, "growth_for_these_energies": {"favours_the_defect": "most", "chemical_potentials_from_elements_at_0_K_eV": {"C": 0.0, "Zn": -1.7}, "in_equilibrium_with": ["elemental C", "elemental Se"]}, "unpaired_electrons": {"+2": 0, "+1": 1, "0": 0, "-1": 1, "-2": null}}, "bader_charges": {"method": "Bader's partition of r²SCAN's density in our DFT code, on VASP's structures and spins, in units of e. They are usually much smaller than formal charges.", "by_the_cell's_charge": {"+2": {"guest": -0.38, "atom_that_it_replaces": 0.84, "nearest_neighbours": [{"element": "Se", "count": 4, "mean_charge": -0.33, "in_the_perfect_crystal": -0.84}]}, "+1": {"guest": -0.39, "atom_that_it_replaces": 0.84, "nearest_neighbours": [{"element": "Se", "count": 3, "mean_charge": -0.32, "in_the_perfect_crystal": -0.84}]}, "0": {"guest": -0.16, "atom_that_it_replaces": 0.84, "nearest_neighbours": [{"element": "Se", "count": 4, "mean_charge": -0.57, "in_the_perfect_crystal": -0.84}]}, "−1": {"guest": -0.85, "atom_that_it_replaces": 0.84, "nearest_neighbours": [{"element": "Zn", "count": 2, "mean_charge": 0.87, "in_the_perfect_crystal": 0.84}, {"element": "Se", "count": 1, "mean_charge": 0.24, "in_the_perfect_crystal": -0.84}]}, "−2": {"guest": -0.88, "atom_that_it_replaces": 0.84, "nearest_neighbours": [{"element": "Zn", "count": 2, "mean_charge": 0.84, "in_the_perfect_crystal": 0.84}, {"element": "Se", "count": 1, "mean_charge": -0.06, "in_the_perfect_crystal": -0.84}]}}}, "second_code": {"method": "Our DFT code repeated the stable states in r²SCAN as single points on VASP's structures and spins, with its own PAW files and its own energies of the elements. It then searched each for a lower electronic state, with the spin free and the atoms held. The structures, the band edges, any change in a larger supercell and any hydrogen-like estimate are taken from the first calculation, so those aren't checked.", "levels_above_valence_band": {"(+2/+1)": {"VASP_eV": 0.64, "dft_eV": 0.67, "difference_as_percent_of_the_gap": 0.9}, "(+1/0)": {"VASP_eV": 1.19, "dft_eV": 1.2, "difference_as_percent_of_the_gap": 0.5}, "(0/−1)": {"VASP_eV": 1.23, "dft_eV": 1.22, "difference_as_percent_of_the_gap": -0.7}, "(−1/−2)": {"VASP_eV": 2.24, "dft_eV": 2.23, "difference_as_percent_of_the_gap": -0.6}}, "formation_energy_from_the_elements_in_mid_gap": {"VASP_eV": 6.7, "dft_eV": 6.74, "difference_as_percent": 0.6}, "search_by_charge": {"+2": "It found no state more than 0.05 eV lower.", "+1": "It found no state more than 0.05 eV lower.", "0": "It found no state more than 0.05 eV lower.", "−1": "It found no state more than 0.05 eV lower.", "−2": "It found no state more than 0.05 eV lower."}}, "g0w0": {"method": "Our DFT code ran G₀W₀ from r²SCAN, without spin–orbit coupling, on the host's own cell, with a k-mesh of 4×4×4, and on the defect's closed shells, with the supercell's 54 sites and one k-point. A closed shell's quasiparticle gives the level with the atoms held, and our own code corrects that for the cell's size, taking its charge as a point. VASP's energy of the relaxation that follows is added where an electron leaves, and subtracted where one arrives. A level that takes several electrons at once is the mean of its steps. These levels weren't converged in the cell's size or checked against measurements, and a d or f level can depend strongly on the functional from which G₀W₀ starts.", "host's_gap_eV": 2.77, "levels": {"(+2/+1)": {"r²SCAN's_level_as_percent_of_HSE06's_gap": 27, "G₀W₀'s_level_above_its_valence_band_eV": 1.0, "as_percent_of_its_gap": 36, "steps": [{"from_charge": 2, "to_charge": 1, "G₀W₀'s_level_with_the_atoms_held_eV": 1.52, "r²SCAN's_relaxation_energy_eV": 0.67, "change_in_a_larger_supercell_eV": 0.14}]}, "(+1/0)": {"r²SCAN's_level_as_percent_of_HSE06's_gap": 49, "G₀W₀'s_level_above_its_valence_band_eV": 1.44, "as_percent_of_its_gap": 52, "steps": [{"from_charge": 0, "to_charge": 1, "G₀W₀'s_level_with_the_atoms_held_eV": 0.82, "r²SCAN's_relaxation_energy_eV": 0.51, "change_in_a_larger_supercell_eV": 0.11}]}, "(0/−1)": {"r²SCAN's_level_as_percent_of_HSE06's_gap": 51, "G₀W₀'s_level_above_its_valence_band_eV": 1.56, "as_percent_of_its_gap": 57, "steps": [{"from_charge": 0, "to_charge": -1, "G₀W₀'s_level_with_the_atoms_held_eV": 3.59, "r²SCAN's_relaxation_energy_eV": 1.98, "change_in_a_larger_supercell_eV": -0.04}]}, "(−1/−2)": {"r²SCAN's_level_as_percent_of_HSE06's_gap": 93, "G₀W₀'s_level_above_its_valence_band_eV": 2.51, "as_percent_of_its_gap": 91, "steps": [{"from_charge": -2, "to_charge": -1, "G₀W₀'s_level_with_the_atoms_held_eV": 2.07, "r²SCAN's_relaxation_energy_eV": 0.49, "change_in_a_larger_supercell_eV": -0.05}]}}}}, "HSE06": {"method": {"name": "HSE06 supercell at one k-point, with the atoms relaxed from where r²SCAN left them after a search in PBEsol, and from its own state with a further hole, and corrected for its size, with r²SCAN's changes of energy in a larger supercell of 128 atoms", "program": "Our DFT code, after the semilocal runs in VASP 6.6.1, with our own scripts for the search, the relaxations and the size correction", "known_error": "As it's run here, against 18 measured levels of s and p elements on a site (13 in Si or Ge), this method was 0.08 eV off on average, or 9% of the gap (36% at worst), and mostly too high, where guessing mid-gap is 32% off. That passed our mark. The tests of the method as it's run here weren't blind: the calculation, and our rules for which values count, were refined after results on those cases had been seen, though nothing was fitted to them."}, "values": {"host_band_gap_eV": 2.42, "stable_charges": [2, 1, -1, -2], "further_charges_may_be_stable": true, "transition_levels": [{"charges": "+2/+1", "above_valence_band_eV": 0.82, "below_conduction_band_eV": 1.6}, {"charges": "+1/-1", "above_valence_band_eV": 1.39, "below_conduction_band_eV": 1.03}, {"charges": "-1/-2", "above_valence_band_eV": 2.23, "below_conduction_band_eV": 0.19}]}}, "DD-RSH-CAM": {"method": {"name": "DD-RSH-CAM supercell at one k-point, with the atoms relaxed from where r²SCAN left them after a search in PBEsol, and from its own state with a further hole, and corrected for its size, with r²SCAN's changes of energy in a larger supercell of 128 atoms", "program": "Our DFT code, after the semilocal runs in VASP 6.6.1, with our own scripts for the search, the relaxations and the size correction", "known_error": "As it's run here, against 16 measured levels of s and p elements on a site (13 in Si or Ge), this method was 0.10 eV off on average, or 10% of the gap (42% at worst), and mostly too high, where guessing mid-gap is 31% off. That passed our mark. It gave no value for 2 more. The tests of the method as it's run here weren't blind: the calculation, and our rules for which values count, were refined after results on those cases had been seen, though nothing was fitted to them."}, "values": {"host_band_gap_eV": 3.08, "stable_charges": [2, 1, 0, -1, -2], "transition_levels": [{"charges": "+2/+1", "above_valence_band_eV": 1.13, "below_conduction_band_eV": 1.95}, {"charges": "+1/0", "above_valence_band_eV": 1.76, "below_conduction_band_eV": 1.32}, {"charges": "0/-1", "above_valence_band_eV": 1.88, "below_conduction_band_eV": 1.2}, {"charges": "-1/-2", "above_valence_band_eV": 2.63, "below_conduction_band_eV": 0.45}], "capture_of_a_carrier": {"charge_before": 0, "captures": "hole", "zero_phonon_line_eV": 1.76, "relaxation_energy_eV": 0.75, "mean_phonon_energy_meV": 20, "huang_rhys_factor": 37.2, "classical_barrier_to_nonradiative_capture_eV": 0.34, "emission_peak_if_radiative_eV": 1.01, "emission_width_at_300_K_eV": 0.48}}}}, "formation_energy_from_the_elements_in_mid_gap": {"about": "The guest comes from its element at 0 K, and any atom that it replaces returns to its own, so no compound limits their chemical potentials. The Fermi level is in the middle of HSE06's gap, and each method has its own lowest charge there. The elements have r²SCAN's structures and magnetic orders in each method, but for weak moments and moves worth under 0.05 eV, and any change that r²SCAN found in a larger supercell is added in each, unless the notes on HSE06 say otherwise. Unless it's noted otherwise, the r²SCAN and rev-vdW-DF2 values are VASP's, shifted by our DFT code's difference from it on single points in r²SCAN. The HSE06 value comes from the same code and supercells as its levels, with no dispersion forces. The rev-vdW-DF2 value comes from single points in VASP on r²SCAN's structures and spins, at each charge within 0.5 eV of the lowest in r²SCAN. HSE06's and rev-vdW-DF2's formation energies haven't been checked against measurements. The charge in mid-gap is 0 in r²SCAN, +1 in HSE06, 0 in rev-vdW-DF2.", "r²SCAN": {"program": "VASP, shifted towards our DFT code", "charge": 0, "energy_eV": 6.74}, "HSE06": {"program": "our DFT code", "charge": 1, "energy_eV": 6.78, "by_charge_with_fermi_level_at_valence_band_top_eV": {"+2": 4.75, "+1": 5.57, "−1": 8.36, "−2": 10.58}}, "rev-vdW-DF2": {"program": "VASP, shifted towards our DFT code", "charge": 0, "energy_eV": 6.02}, "agreement": {"on_the_sign": "they agree", "spread_eV": 0.76, "spread_as_percent_of_the_mean_size": 12}}, "explaining_quantities": {"about": "These are for the first supercell, and the charges that came out stable, except those whose energy is only an estimate. Each functional relaxes from the last one's structure, and stops once it's predicted to gain under 8 meV more (16 in r²SCAN, after its first step), so distances may be a few hundredths of an Å off its own minimum, or still the last one's. One k-point can split bonds that should be equal, by as much as 6% for a soft centre in a narrow gap, and so a splitting of that size doesn't show a real distortion. A guest's move off its site may be false too. Orbitals are Kohn–Sham ones at the supercell's one k-point, which misses the band edges, and count from that functional's own valence-band top with no correction for the cell's charge, so they aren't transition levels. The nearest atoms needn't all be bonded.", "host_band_edges_on_r²SCAN's_structure_with_the_mean_potentials_aligned": {"r²SCAN": {"valence_band_top_eV": 0.0, "conduction_band_bottom_eV": 1.87}, "HSE06": {"valence_band_top_eV": -0.34, "conduction_band_bottom_eV": 2.08}}, "host_static_permittivity_in_r²SCAN_principal_values": [9.5, 9.5, 9.5], "r²SCAN": {"moments_and_shares": "within VASP's atomic spheres", "nearest_atoms_of_the_replaced_atom_Å": {"Se": [2.45, 2.45, 2.46, 2.46]}, "by_charge": {"+2": {"no_atom_moved_in_this_functional": true, "nearest_atoms_Å": {"Se": [2.07, 2.07, 2.07, 2.07]}, "guest_off_its_site_Å": 0.03, "largest_move_of_a_host_atom_Å": 0.39, "the_cell's_moment_μB": 0, "highest_filled_orbital": {"eV": -0.18, "percent_on_the_guest": 0}, "lowest_empty_orbital": {"eV": 1.11, "percent_on_the_guest": 23}}, "+1": {"nearest_atoms_Å": {"Se": [2.0, 2.01, 2.01, 2.85]}, "guest_off_its_site_Å": 0.38, "largest_move_of_a_host_atom_Å": 0.37, "the_cell's_moment_μB": 1, "moment_on_the_guest_μB": 0.38, "highest_filled_orbital": {"eV": 0.32, "percent_on_the_guest": 28}, "lowest_empty_orbital": {"eV": 1.64, "percent_on_the_guest": 32}}, "0": {"no_atom_moved_in_this_functional": true, "nearest_atoms_Å": {"Se": [2.21, 2.23, 2.37, 2.38]}, "guest_off_its_site_Å": 0.06, "largest_move_of_a_host_atom_Å": 0.29, "the_cell's_moment_μB": 0, "highest_filled_orbital": {"eV": 0.59, "percent_on_the_guest": 20}, "lowest_empty_orbital": {"eV": 2.62, "percent_on_the_guest": 35}}, "-1": {"nearest_atoms_Å": {"Se": [1.75], "Zn": [2.0, 2.01, 3.32]}, "guest_off_its_site_Å": 2.8, "largest_move_of_a_host_atom_Å": 1.18, "the_cell's_moment_μB": 1, "moment_on_the_guest_μB": 0.1, "highest_filled_orbital": {"eV": 0.77, "percent_on_the_guest": 14}, "lowest_empty_orbital": {"eV": 1.57, "percent_on_the_guest": 14}}, "-2": {"is_settled": false, "nearest_atoms_Å": {"Se": [1.8], "Zn": [1.96, 1.96, 3.3]}, "guest_off_its_site_Å": 2.84, "largest_move_of_a_host_atom_Å": 1.21, "the_cell's_moment_μB": 0, "highest_filled_orbital": {"eV": 1.32, "percent_on_the_guest": 16}, "lowest_empty_orbital": {"eV": 2.15, "percent_on_the_guest": 39}}}}, "HSE06": {"moments_and_shares": "Hirshfeld's and Voronoi's, in our DFT code", "nearest_atoms_of_the_replaced_atom_Å": {"Se": [2.45, 2.45, 2.46, 2.46]}, "by_charge": {"+2": {"nearest_atoms_Å": {"Se": [2.05, 2.05, 2.05, 2.06]}, "guest_off_its_site_Å": 0.02, "largest_move_of_a_host_atom_Å": 0.41, "the_cell's_moment_μB": 0, "highest_filled_orbital": {"eV": -0.22, "percent_on_the_guest": 0}, "lowest_empty_orbital": {"eV": 1.92, "percent_on_the_guest": 16}}, "+1": {"nearest_atoms_Å": {"Se": [1.94, 1.94, 1.95, 3.0]}, "guest_off_its_site_Å": 0.53, "largest_move_of_a_host_atom_Å": 0.4, "the_cell's_moment_μB": 1, "moment_on_the_guest_μB": 0.55, "highest_filled_orbital": {"eV": 0.38, "percent_on_the_guest": 30}, "lowest_empty_orbital": {"eV": 2.46, "percent_on_the_guest": 44}}, "-1": {"nearest_atoms_Å": {"Se": [1.73], "Zn": [2.02, 2.03, 3.32]}, "guest_off_its_site_Å": 2.79, "largest_move_of_a_host_atom_Å": 1.17, "the_cell's_moment_μB": 1, "moment_on_the_guest_μB": 0.16, "highest_filled_orbital": {"eV": 0.76, "percent_on_the_guest": 16}, "lowest_empty_orbital": {"eV": 2.21, "percent_on_the_guest": 16}}, "-2": {"nearest_atoms_Å": {"Se": [1.79], "Zn": [1.96, 1.97, 3.29]}, "guest_off_its_site_Å": 2.84, "largest_move_of_a_host_atom_Å": 1.2, "the_cell's_moment_μB": 0, "highest_filled_orbital": {"eV": 1.29, "percent_on_the_guest": 19}, "lowest_empty_orbital": {"eV": 2.88, "percent_on_the_guest": 43}}}}, "DD-RSH-CAM": {"moments_and_shares": "Hirshfeld's and Voronoi's, in our DFT code", "nearest_atoms_of_the_replaced_atom_Å": {"Se": [2.45, 2.45, 2.46, 2.46]}, "by_charge": {"+2": {"nearest_atoms_Å": {"Se": [2.02, 2.02, 2.03, 2.03]}, "guest_off_its_site_Å": 0.02, "largest_move_of_a_host_atom_Å": 0.44, "the_cell's_moment_μB": 0, "highest_filled_orbital": {"eV": -0.22, "percent_on_the_guest": 0}, "lowest_empty_orbital": {"eV": 2.43, "percent_on_the_guest": 15}}, "+1": {"nearest_atoms_Å": {"Se": [1.95, 1.95, 1.95, 2.86]}, "guest_off_its_site_Å": 0.42, "largest_move_of_a_host_atom_Å": 0.41, "the_cell's_moment_μB": 1, "moment_on_the_guest_μB": 0.53, "highest_filled_orbital": {"eV": 0.36, "percent_on_the_guest": 26}, "lowest_empty_orbital": {"eV": 2.88, "percent_on_the_guest": 35}}, "0": {"nearest_atoms_Å": {"Se": [2.19, 2.21, 2.35, 2.36]}, "guest_off_its_site_Å": 0.05, "largest_move_of_a_host_atom_Å": 0.3, "the_cell's_moment_μB": 0, "highest_filled_orbital": {"eV": 0.86, "percent_on_the_guest": 17}, "lowest_empty_orbital": {"eV": 3.82, "percent_on_the_guest": 29}}, "-1": {"nearest_atoms_Å": {"Se": [1.73], "Zn": [2.04, 2.04, 3.3]}, "guest_off_its_site_Å": 2.78, "largest_move_of_a_host_atom_Å": 1.17, "the_cell's_moment_μB": 1, "moment_on_the_guest_μB": 0.17, "highest_filled_orbital": {"eV": 0.89, "percent_on_the_guest": 16}, "lowest_empty_orbital": {"eV": 2.81, "percent_on_the_guest": 16}}, "-2": {"nearest_atoms_Å": {"Se": [1.78], "Zn": [1.98, 1.98, 3.28]}, "guest_off_its_site_Å": 2.84, "largest_move_of_a_host_atom_Å": 1.2, "the_cell's_moment_μB": 0, "highest_filled_orbital": {"eV": 1.48, "percent_on_the_guest": 20}, "lowest_empty_orbital": {"eV": 3.49, "percent_on_the_guest": 44}}}}}, "structure": {"host": {"relaxed_in": "r²SCAN", "relaxed_by": "our DFT code", "cell": {"a": 5.667}, "sites": [["Zn", "4a", 0, 0, 0], ["Se", "4c", 0.25, 0.25, 0.25]], "starting_structure": "a measured one from the Crystallography Open Database"}, "defect_in_r²SCAN": {"supercell_vectors_Å": [[-8.5, 0.0, 8.5], [0.0, 8.5, 8.5], [-8.5, 8.5, 0.0]], "the_16_nearest_atoms_from_the_guest_by_charge_Å": {"+2": [["Se", 1.2, -1.18, -1.2], ["Se", -1.21, -1.19, 1.2], ["Se", 1.19, 1.21, 1.19], ["Se", -1.19, 1.21, -1.19], ["Zn", 0.07, -2.8, 2.82], ["Zn", 2.83, -2.81, 0.08], ["Zn", -0.08, -2.81, -2.84], ["Zn", 2.83, -0.05, 2.82], ["Zn", -2.84, -2.81, -0.09], ["Zn", -2.83, -0.05, -2.83], ["Zn", -2.84, 0.12, 2.83], ["Zn", 2.84, 0.12, -2.85], ["Zn", -2.83, 2.86, 0.08], ["Zn", -0.09, 2.86, 2.83], ["Zn", 2.83, 2.86, -0.09], ["Zn", 0.09, 2.86, -2.85]], "+1": [["Se", 1.35, 1.06, 1.03], ["Se", -1.04, 1.06, -1.36], ["Se", -1.07, -1.33, 1.06], ["Se", 1.66, -1.63, -1.66], ["Zn", 0.14, 2.65, 2.61], ["Zn", -2.63, -0.09, 2.63], ["Zn", -2.61, 2.65, -0.14], ["Zn", 0.3, -3.0, 2.58], ["Zn", -2.58, -3.0, -0.32], ["Zn", 3.03, -0.28, 2.57], ["Zn", -2.58, -0.28, -3.05], ["Zn", 0.33, 2.62, -3.05], ["Zn", 3.07, 2.64, -0.34], ["Zn", 3.08, -3.04, -0.33], ["Zn", 0.33, -3.04, -3.09], ["Zn", 3.07, -0.3, -3.08]], "0": [["Se", -1.25, 1.33, -1.24], ["Se", 1.25, 1.36, 1.25], ["Se", 1.39, -1.28, -1.42], ["Se", -1.44, -1.28, 1.39], ["Zn", 2.77, 0.04, 2.77], ["Zn", 2.81, -2.76, -0.05], ["Zn", -0.06, -2.76, 2.81], ["Zn", -2.79, 0.03, -2.79], ["Zn", 0.03, -2.76, -2.83], ["Zn", -2.84, -2.77, 0.03], ["Zn", -0.04, 2.85, 2.79], ["Zn", 0.02, 2.84, -2.8], ["Zn", 2.79, 2.85, -0.04], ["Zn", -2.81, 2.84, 0.03], ["Zn", 2.84, 0.04, -2.86], ["Zn", -2.87, 0.04, 2.84]], "-1": [["Se", -0.07, -0.18, -1.74], ["Zn", -1.25, 1.3, 0.87], ["Zn", 1.31, -1.25, 0.88], ["Zn", 1.68, 1.7, -2.3], ["Se", -2.8, 0.0, 2.24], ["Se", -0.01, -2.81, 2.24], ["Se", 0.06, 2.85, 2.25], ["Se", 2.88, 0.04, 2.26], ["Se", -2.71, -2.7, -0.66], ["Se", -2.73, 2.8, -0.55], ["Se", 2.81, -2.74, -0.56], ["Se", 2.88, 2.88, -0.6], ["Zn", -1.4, -1.39, 3.69], ["Zn", 1.49, 1.48, 3.68], ["Se", -2.78, -0.01, -3.41], ["Se", 0.03, -2.82, -3.47]], "-2, not settled": [["Se", 0.41, -0.31, -1.73], ["Zn", -1.24, 1.36, 0.67], ["Zn", 1.16, -1.25, 0.96], ["Zn", 1.5, 1.73, -2.37], ["Se", -2.8, 0.07, 2.15], ["Se", 0.02, 2.89, 2.16], ["Se", 2.84, 0.05, 2.23], ["Se", -0.09, -2.85, 2.27], ["Se", -2.72, -2.67, -0.7], ["Se", 2.75, -2.72, -0.57], ["Se", -2.79, 2.87, -0.62], ["Se", 2.83, 2.91, -0.71], ["Zn", -1.47, -1.34, 3.63], ["Zn", 1.45, 1.53, 3.6], ["Se", -2.74, 0.0, -3.37], ["Zn", -4.18, -1.4, 0.71]]}}}, "notes": {"on all the methods": ["Charges from +2 to −4 were calculated, in a supercell of 54 atoms whose images lie 12.0 Å apart. There, at one mean-value k-point, away from Γ, VASP relaxed 94 defect structures with PBEsol, and then, with r²SCAN, the best at each charge that the defect held. A relaxation stops, often at its first step in the second functional, once it is predicted to gain under 4 meV more in the first or 8 meV in the second (16 after its first step), and that gain is counted. One that runs out of steps may have up to 50 meV left. The size correction (after Kumagai and Oba) uses a static permittivity of 9.5. Of the structures in PBEsol, 48 began from random distortions, at charges of +2, +1, 0, −1, −2 and −3. Where PBEsol left other forms near the best there, the lowest few were relaxed in r²SCAN too. Last, twelve in PBEsol began from the best structure of a nearby charge. That stage, with its finds carried to nearby charges, lowered the first supercell's own state by 0.16 eV at +1. Since the first supercell's size can decide between close structures, four more of them, at charges of −1 and −3, were relaxed in r²SCAN in a larger one too. So were two that came of relaxing a winner's structure at a nearby charge in the first supercell, at charges of −1 and −2. For the charge −1 such a structure lies 0.67 eV (28% of HSE06's gap) below the earlier choice there, and 0.80 eV below it in the first supercell. It began from a structure that had won at −3, and takes the earlier one's place in both cells. For the charge −2 such a structure lies 0.91 eV (38% of HSE06's gap) below the earlier choice there, and 0.65 eV below it in the first supercell. It began from a structure that had won at −3, and takes the earlier one's place in both cells. For the charge −3 such a structure lies 0.11 eV (4% of HSE06's gap) below the earlier choice there, and about level with it in the first supercell. It takes that one's place in both cells. A structure that was replaced didn't go on to the hybrids, in which it could be the lower.", "At a charge of −1 and −2 it has moved so far that it is really an interstitial beside a vacancy.", "Only the nearest neighbours are listed, so longer bonds may be left out.", "Every value leaves out spin–orbit coupling, which in r²SCAN narrows the host's gap by 0.12 eV (7%).", "The host was relaxed with its symmetry kept. On a coarser k-mesh that both codes took, VASP's gap with the supercell's PAW files differs from our DFT code's in HSE06 by −0.020 eV (−0.8%), and in DD-RSH-CAM by −0.033 eV (−1.1%).", "DD-RSH-CAM's share of exact exchange comes from the electronic permittivity in r²SCAN, and wasn't made self-consistent.", "The search can still miss a lower structure. In 91 settled defects of a random sample, twelve further random starting structures at each charge that they held lowered the least energy at some Fermi level by over 0.1 eV in 11, in r²SCAN's first supercell. The median of those falls was 0.4 eV (17% of the gap), and the largest 1.9 eV. Counting unstable charges too, 27 of 424 states fell by over 0.1 eV. This record's values include no such further random structures.", "At a charge of +1, the stage with random starts replaced the search's earlier state, for a gain of under 0.5 eV. That earlier state didn't go on to any larger supercell or hybrid, where it could be the lower. ", "To scale any error here, 0.1 eV is 4.1% of this crystal's gap in HSE06. The tests and other runs of ours that the methods' notes cite mostly used earlier builds of the programs."], "on r²SCAN": ["Aligned by the mean electrostatic potential, HSE06's valence-band top lies 0.34 eV below r²SCAN's, and its conduction-band bottom 0.21 eV above r²SCAN's, whose gap is 1.87 eV with the supercell's settings. Unless it is said below, a deep level stays put while those edges move, so its depth changes by that edge's shift.", "With r²SCAN, VASP also relaxed the states that are stable or nearly so in a larger supercell, of 128 atoms whose images lie 16.0 Å apart, and corrected them likewise. That changed their energies by −0.19 eV at +2, −0.04 eV at +1, +0.06 eV at 0, +0.02 eV at −1, −0.03 eV at −2 and −0.06 eV at −3. The results include those changes, while the structures and the relaxation that follows a capture are the first cell's. Any other charge takes the change of the nearest one that was repeated, or of that one's earlier structure where the larger cell chose another. Counting from the valence-band top, and with the structures that the larger cell chose, the first cell alone gave (+2/+1) at 0.50 eV; (+1/0) at 1.08 eV; (0/−1) at 1.28 eV; (−1/−2) at 2.29 eV. A still larger cell might move (+2/+1) and (+1/0) by up to as much again, either way.", "At a charge of +2, it has 4 Se at 2.07 Å, where Zn had 4 Se at 2.45 Å. At a charge of +1, with one unpaired electron and 62% of the atoms' spin on one C, it has 3 Se at 2.01 Å, where Zn had 4 Se at 2.45 Å (of which 1 Se is now 2.85 Å away), and lies 0.4 Å off the site. At a charge of 0, it has 4 Se at 2.21 to 2.38 Å, where Zn had 4 Se at 2.45 Å. At a charge of −1, with one unpaired electron and 45% of the atoms' spin on one Se, it has 1 Se at 1.75 Å and 2 Zn at 2.01 Å, where Zn had 4 Se at 2.45 Å (of which 3 Se are now 3.88 to 4.47 Å away), and lies 2.8 Å off the site, and one Se atom has moved 1.2 Å off its site. At a charge of −2, it has 1 Se at 1.80 Å and 2 Zn at 1.96 Å, where Zn had 4 Se at 2.45 Å (of which 3 Se are now 3.88 to 4.54 Å away), and lies 2.8 Å off the site, and one Se atom has moved 1.2 Å off its site.", "The atoms then move, by 4.9 amu^½ Å in mass-weighted distance, and give 0.83 eV to phonons, so the emission peaks at 0.40 eV. Of that relaxation, 0.09 eV is the correction for the cell's size, mostly for the ions' polarisation beyond it. The motion and its forces are only those within the cell. By the forces that set off that motion, the phonons' mean energy is 30 meV, and so the Huang–Rhys factor is 28. That makes the band 0.37 eV wide at half its height in the cold, and 0.51 eV at 300 K. The two states' parabolas cross 0.05 eV up, which is the classical barrier to capture without light. Any error in HSE06's gap passes into these energies. Stiff modes rule the phonons' mean energy, so the Huang–Rhys factor is a lower bound. By these energies so much of what the capture frees goes to phonons that it would hardly give light, so its peak and width are only for information. In our tests of an earlier version of this method in GaN, emission peaks were 0.15 to 0.9 eV too low, or 4 to 26% of its gap.", "The spin isn't settled, since in the first supercell, with two unpaired electrons the charge of −2 lies only about 0.02 eV higher than with none. That near the conduction-band bottom, and at so high a charge, (−1/−2) may not lie in the gap at all, given the error of the correction for the cell's size.", "With the Fermi level at the valence-band top, the formation energy is 15.93 eV at a charge of −4. By these runs that charge is never stable, and in a larger cell the defect may not keep it.", "At a charge of −3, where it isn't stable, the last carriers may be the band's own, which only so small a cell holds near the defect. The size correction reaches 1.8 eV in the first supercell, so the energy at a charge of −3 is less sure. The level (−1/−2) lies inside r²SCAN's own conduction band, and would leave the gap if it moved with that edge to HSE06's. The charge 0 is stable by only 0.02 eV, which is within this method's error, so it may not be stable at all. HSE06 often makes so wide a gap too narrow, by a few tenths of an eV or, in the widest, by over 2 eV, so levels may lie further from one edge or both than is given, and one just inside the true gap may be missed. The edges' error also passes into the formation energies of charged states, and of those with a shallow or localised carrier.", "The chemical potentials rest on energies at 0 K in r²SCAN, by our DFT code, of the elements, the host and any competing phases, each relaxed within its symmetry and searched for lower magnetic states in small cells. Those phases were picked from lists of known and predicted crystals by earlier calculations and learned potentials' estimates, so one may have been missed. Unmeasured cells that seem to be only the host with a little of the guest weren't counted."], "on HSE06": ["Our DFT code then relaxed the perfect cell and nine of the defect's structures in HSE06, on the same lattice. The perfect cell's atoms hardly moved. The valence-band top is the perfect cell's highest level, moved by HSE06's step from its k-point to the true top, and the gap of 2.4 eV is HSE06's by our DFT code.", "At each structure's end our DFT code searched for a lower electronic state, with the net spin free. The atoms were held in that search, so it can miss a state that is lower only once they have moved. For the states that count it found none more than 0.03 eV lower.", "At a charge of 0 the defect was also relaxed from this hybrid's state at a charge of −1, with a further hole put on another Se nearby, which gave no clearly lower state with that hole trapped.", "With r²SCAN, VASP also relaxed the states that are stable or nearly so in a larger supercell, of 128 atoms whose images lie 16.0 Å apart, and corrected them likewise. That changed their energies by −0.19 eV at +2, −0.04 eV at +1, +0.06 eV at 0, +0.02 eV at −1, −0.03 eV at −2 and −0.06 eV at −3. HSE06 wasn't run in that cell, and its energies at those charges are given the same changes. A still larger cell might move a level by up to as much again, either way. Any other charge takes the change of the nearest one that was repeated, or of that one's earlier structure where the larger cell chose another.", "As the Fermi level rises through the gap, the defect's charge goes from +2 to +1, then −1, then −2. (+2/+1) lies 0.82 eV above the valence-band top and 1.60 eV below the conduction-band bottom. (+1/−1) lies 1.39 eV above the valence-band top and 1.03 eV below the conduction-band bottom. It takes more than one electron at once, but there the charge 0 lies 0.09 eV higher, so near that a negative U isn't shown. (−1/−2) lies 2.23 eV above the valence-band top and 0.19 eV below the conduction-band bottom.", "At a charge of +2, it has 4 Se at 2.05 Å, where Zn had 4 Se at 2.45 Å. At a charge of +1, with one unpaired electron and 55% of the atoms' spin on one C, it has 3 Se at 1.94 Å, where Zn had 4 Se at 2.45 Å (of which 1 Se is now 3.00 Å away), and lies 0.5 Å off the site. At a charge of −1, with one unpaired electron and 46% of the atoms' spin on one Se, it has 1 Se at 1.73 Å and 2 Zn at 2.03 Å, where Zn had 4 Se at 2.45 Å (of which 3 Se are now 3.86 to 4.42 Å away), and lies 2.8 Å off the site, and one Se atom has moved 1.2 Å off its site. At a charge of −2, it has 1 Se at 1.79 Å and 2 Zn at 1.97 Å, where Zn had 4 Se at 2.45 Å (of which 3 Se are now 3.87 to 4.50 Å away), and lies 2.8 Å off the site, and one Se atom has moved 1.2 Å off its site.", "The defect's own relaxation in HSE06 gained 0.02 eV at +2, 0.06 eV at +1, 0.00 eV at 0, 0.03 eV at −1, 0.02 eV at −2, 0.02 eV at −3 and 0.02 eV at −4.", "The following capture's numbers are only for information, and aren't settled, since one of its two states isn't counted as stable. At a charge of −1 the defect can capture a hole from the valence-band top, which frees 1.30 eV. The atoms then rearrange, by 14.2 amu^½ Å in mass-weighted distance, and give 0.44 eV to phonons, so the emission peaks at 0.87 eV. Of that relaxation, 0.09 eV is the correction for the cell's size, mostly for the ions' polarisation beyond it. The motion and its forces are only those within the cell. An atom moves by 1.5 Å or more, even to the nearest copy of the final structure. Any error in HSE06's gap passes into these energies. So this capture's relaxation may include a step from one well to another, which one pair of parabolas doesn't describe, and no phonon energy, Huang–Rhys factor, barrier or width is given. This capture is at the level (0/−1), 1.30 eV above the valence-band top and 1.12 eV below the conduction-band bottom. That isn't among the levels above, since the state at a charge of 0 misses being stable by 0.09 eV where it comes nearest. In that state, it has 4 Se at 2.21 to 2.38 Å, where Zn had 4 Se at 2.45 Å.", "That near the conduction-band bottom, and at so high a charge, (−1/−2) may not lie in the gap at all, given the error of the correction for the cell's size.", "HSE06 often makes so wide a gap too narrow, by a few tenths of an eV or, in the widest, by over 2 eV, so levels may lie further from one edge or both than is given, and one just inside the true gap may be missed.", "The search can miss holes that are trapped on separate anions, and the hybrid was given a further start for them only where its notes say so, on one choice of atoms. So a state with several holes may lie lower than any here, by some tenths of an eV or more, which would move or add levels on the valence band's side."], "on DD-RSH-CAM": ["Our DFT code then relaxed the perfect cell and nine of the defect's structures in DD-RSH-CAM, on the same lattice. The perfect cell's atoms hardly moved. The valence-band top is the perfect cell's highest level, moved by DD-RSH-CAM's step from its k-point to the true top, and the gap of 3.1 eV is DD-RSH-CAM's by our DFT code. DD-RSH-CAM's share of exact exchange falls from 100% at short range to 16% at long range, which is the inverse of the crystal's electronic permittivity, and is half way between at 0.4 Å.", "At each structure's end our DFT code searched for a lower electronic state, with the net spin free. The atoms were held in that search, so it can miss a state that is lower only once they have moved. For the states that count it found none more than 0.03 eV lower.", "At a charge of 0 the defect was also relaxed from this hybrid's state at a charge of −1, with a further hole put on another Se nearby, which gave no clearly lower state with that hole trapped.", "With r²SCAN, VASP also relaxed the states that are stable or nearly so in a larger supercell, of 128 atoms whose images lie 16.0 Å apart, and corrected them likewise. That changed their energies by −0.19 eV at +2, −0.04 eV at +1, +0.06 eV at 0, +0.02 eV at −1, −0.03 eV at −2 and −0.06 eV at −3. DD-RSH-CAM wasn't run in that cell, and its energies at those charges are given the same changes. A still larger cell might move a level by up to as much again, either way. Any other charge takes the change of the nearest one that was repeated, or of that one's earlier structure where the larger cell chose another.", "As the Fermi level rises through the gap, the defect's charge goes from +2 to +1, then 0, then −1, then −2. (+2/+1) lies 1.13 eV above the valence-band top and 1.95 eV below the conduction-band bottom. (+1/0) lies 1.76 eV above the valence-band top and 1.32 eV below the conduction-band bottom. (0/−1) lies 1.88 eV above the valence-band top and 1.20 eV below the conduction-band bottom. (−1/−2) lies 2.63 eV above the valence-band top and 0.45 eV below the conduction-band bottom.", "At a charge of +2, it has 4 Se at 2.03 Å, where Zn had 4 Se at 2.45 Å. At a charge of +1, with one unpaired electron and 53% of the atoms' spin on one C, it has 3 Se at 1.95 Å, where Zn had 4 Se at 2.45 Å (of which 1 Se is now 2.86 Å away), and lies 0.4 Å off the site. At a charge of 0, it has 4 Se at 2.19 to 2.36 Å, where Zn had 4 Se at 2.45 Å. At a charge of −1, with one unpaired electron and 47% of the atoms' spin on one Se, it has 1 Se at 1.73 Å and 2 Zn at 2.04 Å, where Zn had 4 Se at 2.45 Å (of which 3 Se are now 3.84 to 4.41 Å away), and lies 2.8 Å off the site, and one Se atom has moved 1.2 Å towards the defect's site. At a charge of −2, it has 1 Se at 1.78 Å and 2 Zn at 1.98 Å, where Zn had 4 Se at 2.45 Å (of which 3 Se are now 3.84 to 4.49 Å away), and lies 2.8 Å off the site, and one Se atom has moved 1.2 Å off its site.", "The defect's own relaxation in DD-RSH-CAM gained 0.05 eV at +2, 0.06 eV at +1, 0.01 eV at 0, 0.06 eV at −1, 0.05 eV at −2, 0.05 eV at −3 and 0.07 eV at −4.", "At a charge of 0 the defect can capture a hole from the valence-band top, which frees 1.76 eV. The atoms then move, by 5.4 amu^½ Å in mass-weighted distance, and give 0.75 eV to phonons, so the emission peaks at 1.01 eV. Of that relaxation, 0.10 eV is the correction for the cell's size, mostly for the ions' polarisation beyond it. The motion and its forces are only those within the cell. By the forces that set off that motion, the phonons' mean energy is 20 meV, and so the Huang–Rhys factor is 37. That makes the band 0.29 eV wide at half its height in the cold, and 0.48 eV at 300 K. The two states' parabolas cross 0.34 eV up, which is the classical barrier to capture without light. Any error in DD-RSH-CAM's gap passes into these energies. Stiff modes rule the phonons' mean energy, so the Huang–Rhys factor is a lower bound. This hybrid's light, as it's calculated here, wasn't checked against measurement.", "The charge 0 is stable by only 0.06 eV, which is within this method's error, so it may not be stable at all.", "The search can miss holes that are trapped on separate anions, and the hybrid was given a further start for them only where its notes say so, on one choice of atoms. So a state with several holes may lie lower than any here, by some tenths of an eV or more, which would move or add levels on the valence band's side."]}, "run_times": ["HSE06 single point, with a search for lower states, in our DFT code (54 atoms): 12 s on one H200.", "HSE06 relaxation, with a search for lower states, in our DFT code (54 atoms): 9 s on one H200.", "HSE06 band edges of the host in our DFT code (2 atoms): 9 s on 16 vCPUs (Intel Xeon).", "HSE06 relaxation, with a search for lower states, in our DFT code, 9 runs (54 atoms): 275 to 2,399 s each on 8 vCPUs (AMD EPYC, Intel Xeon).", "DD-RSH-CAM single point, with a search for lower states, in our DFT code (54 atoms): 18 s on one H200.", "DD-RSH-CAM relaxation, with a search for lower states, in our DFT code (54 atoms): 12 s on one H200.", "DD-RSH-CAM band edges of the host in our DFT code (2 atoms): 11 s on 16 vCPUs (Intel Xeon).", "DD-RSH-CAM relaxation, with a search for lower states, in our DFT code, 10 runs (54 atoms): 468 to 3,100 s each on 8 vCPUs (AMD EPYC, Intel Xeon).", "HSE06 single point, with a search for lower states, in our DFT code (54 atoms): 164 s on 8 vCPUs (AMD EPYC).", "DD-RSH-CAM single point, with a search for lower states, in our DFT code (54 atoms): 513 s on 8 vCPUs (Intel Xeon).", "HSE06 single point of a reference in our DFT code, 2 runs (2 to 4 atoms): 16 to 23 s each on 8 vCPUs (AMD EPYC).", "r²SCAN single point, with a search for lower states, in our DFT code, 6 runs (54 atoms): 38 to 229 s each on 8 vCPUs (AMD EPYC, Intel Xeon).", "r²SCAN single point of a reference in our DFT code, 2 runs (2 to 4 atoms): 4 to 5 s each on 8 vCPUs (AMD EPYC).", "G₀W₀ of the host in our DFT code (2 atoms): 6 s on 16 vCPUs (AMD EPYC).", "G₀W₀ of a doped supercell in our DFT code, 3 runs (54 atoms): 56 to 283 s each on 16 vCPUs (AMD EPYC, Intel Xeon)."]}